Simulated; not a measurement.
{"formula": "SrRhAsO6", "space_group": "P312", "property": "magnetic ordering temperature, exchange couplings and magnons", "method": {"name": "r²SCAN fit to collinear orders' energies, with a classical Monte Carlo", "program": "The DFT code and UppASD 6.0.2", "known_error": "On insulators in our tests, it came within a quarter of the measured ordering temperature for 8 of 17, and was mostly too high."}, "notes": ["The couplings are from the energies of collinear orders, with the relaxed crystal held. 16 runs were made, in cells of up to 36 atoms. The k-meshes have 36 to 108 points.", "The magnons are from linear spin-wave theory without anisotropy.", "The Curie–Weiss temperature is much rougher than an ordering temperature, and can have the wrong sign where couplings compete.", "A coupling's neighbours are the number of such pairs that an atom of its first site has, on average.", "With the same couplings, quantum spins S would have mean-field and Curie–Weiss temperatures (S + 1)/S times as large as these classical ones.", "The remaining notes are on the crystal's structure and ground state.", "r²SCAN can choose the wrong magnetic order, or give one to a crystal that really has none."], "caution": "Some of these results are doubtful; see the notes after them.", "structure": {"cell": {"a": 5.034, "c": 5.398}, "sites": [["Sr", "1a", 0, 0, 0], ["Rh", "1d", "1/3", "2/3", 0.5], ["As", "1f", "2/3", "1/3", 0.5], ["O", "6l", 0.3897, 0.0164, 0.3043]], "relaxed_in": "r²SCAN", "starting_structure": "a calculated one from the Alexandria database"}, "values": {"neel_temperature_K": 24, "mean_field_temperature_K": 30, "curie_weiss_temperature_K": 13, "model_keeps_the_order": true, "magnon_bandwidth_meV": 10, "fastest_magnon_speed_km_per_s": 2.2, "slowest_magnon_speed_km_per_s": 1.8, "mean_spins_with_what_they_induce_μB": {"Rh": 2.0}, "chief_couplings": [{"pair": "Rh–Rh", "distance_Å": 5.03, "neighbours": 6, "spins": "parallel", "J_meV": 0.91}, {"pair": "Rh–Rh", "distance_Å": 7.38, "neighbours": 6, "spins": "opposed", "J_meV": -0.37}]}, "ground_state": {"method": "r²SCAN", "program": "dft", "energy_above_hull_meV_per_atom": 89, "magnetic_order": "antiferromagnetic"}, "notes_on_the_results": {"notes": ["They are fitted to E = −Σ J e·e over pairs of unit vectors, so a positive J favours parallel spins. There are 5 couplings, out to 8.7 Å, which take in those of longer bonds. Of the couplings, 3 are too small to tell from none, and taken as none. The fit misses the energies by 0.25 meV per spin, where those energies span 5.6 meV per spin. So large a misfit could hide weak couplings that matter, so the results are rough.", "All of one atom's couplings add up to: Rh +7.69 meV. In such a sum each counts as positive where it favours this order. In the model, parallel spins lie 2.2 meV per spin above this order, with the structure held.", "In the model this order is stable against every small turn, so no spiral, canting or other order lies lower.", "The remaining notes are on the crystal's structure and ground state.", "Without a U, the gap in r²SCAN of a compound with moments on an open d shell can be several times too narrow.", "The ground state leaves out spin–orbit coupling, which is strong on Rh, and can change or remove the moments, and with them the order and any gap."]}, "run_times": {"this_property": ["r²SCAN single point, 2 runs (18 atoms, 108 k-points, spin-polarised): 26 to 27 s each on 4 vCPUs (AMD EPYC).", "r²SCAN single point, 14 runs (spin-polarised): from 10 s (18 atoms, 72 k-points) to 30 s (36 atoms, 54 k-points) on 16 vCPUs (AMD EPYC), summing to 4.9 min.", "UppASD, classical Heisenberg Monte Carlo temperature scan with the model's ground state and spin waves (2 spins and 12 couplings per cell, supercells of some thousands of spins): 18 s on 16 vCPUs (AMD EPYC).", "Together these used 86 vCPU-minutes."]}}